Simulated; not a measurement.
{"title": "On HfF₄(-111), one Hf atom takes 2 CH₃ in exchange for the surface's halide", "sort": "ligand exchange", "process": "A model of a step in thermal atomic layer etching. Materials and reagents are varied systematically, so this pair needn't be a known or workable etch.", "surface": "HfF₄(-111). The reacting atom is one of the top Hf atoms, chosen for its low coordination. It starts with 6 F as neighbours, of which 2 F are terminal.", "notation": "Each energy is that of its equation's right side less the left, so it's negative where energy is released. What isn't in square brackets is a gas.", "series": [{"series": "On fluorides and fluorinated surfaces, a metal atom takes 2 CH₃ in exchange for the surface's halide", "what_changes": "the surface", "here": "HfF₄(-111)"}, {"series": "On surfaces of HfF₄, a metal atom takes 2 CH₃ in exchange for the surface's halide", "what_changes": "the face or the site", "here": "HfF₄(-111)"}, {"series": "On HfF₄(-111), one Hf atom takes 2 of an anionic ligand in exchange for the surface's halide", "what_changes": "the ligand", "here": "CH₃"}, {"series": "On HfF₄(-111), one Hf atom takes one CH₃ after another", "what_changes": "their number", "here": 2}], "method": {"slab": "The slab was cut from the crystal, at r²SCAN+rVV10's lattice, as a stoichiometric and nonpolar one whose ending the learned potential PET-MAD chose. Both its sides were relaxed in r²SCAN+rVV10 before its lowest atoms were held. For this record DFT relaxed all but the 69 held atoms of the slab's 195 (Hf₃₉F₁₅₆), in a periodic cell of 12.51 by 15.25 Å at 111° (1.78 nm²) that is 35 Å high.", "dft": "Plane-wave PAW DFT in our DFT code, with a cutoff of 570 eV (around which the plane waves fade out), the Γ point alone, Gaussian smearing of 0.02 eV and a dipole correction. Each gas is one molecule in a box, at the same cutoff. Structures were converged on r²SCAN+rVV10's own forces, to 0.03 eV/Å unless a doubt says otherwise, by our optimiser, in which a learned potential only chooses the next point. Each energy is then a single point with a search for lower electronic states, magnetic ones included. The values in HSE06-D3(BJ), rev-vdW-DF2, RPBE and ωB97M-V are such single points on r²SCAN+rVV10's structures, and not those methods' own minima or saddles. RPBE has no dispersion term, so can put a state that dispersion binds, as it does a large adsorbed molecule, far too high.", "search": "Each changed surface was searched with the potential PET-MAD-S 1.6, learned from r²SCAN without spin, with D3(BJ) added, in 144 to 480 relaxations from random starts, short hot dynamics, ligands placed anew and hops of anions. Only forms in which every ligand is whole and bonded to the reacting atom, and no other metal atom has moved by over 1.6 Å, were counted. Those counts include a deeper search, from new starts and with more moves of anions, for the surface with 2 CH₃ on its Hf atom and 2 F fewer and the surface without its Hf atom and 4 F. The vacancy was also searched without the limit on moves, which gained 0.1 eV at most. Molecules' shapes and spins were searched with the learned potential OrbMol-v2. DFT relaxed the lowest one or few of each, and its own lowest is given. A lower form may exist.", "crystal": "The bulk crystal is HfF₄ in the space group C2/c, relaxed in r²SCAN+rVV10, with a 3×3×4 mesh of k-points."}, "known_errors": ["This sort missed our check against the temperatures at which chlorosilanes and TiCl₄ begin to etch fluoride powders, which tests only an order. Over 17 cases, the energy of an atom's whole removal from one flat face in r²SCAN+rVV10 put 28 of 38 like pairs (74%) in the measured order, where the mark was 75% and chance gives 50%. Those cases rest on seven slabs, and no other ligand or sort of surface was tested.", "A search with twice the effort and another seed led DFT to a form of one of the changed surfaces over 0.1 eV lower in 11 of 46 repeated cases (by up to 1.33 eV). Those repeats were made without any deeper search. On halides, slabs with 1.5 to 2.1 times the atoms changed 12 cases' energies by 0.076 eV on average (2.1% of their mean size), and by at most 0.22. VASP, on the same structures and where it found the same total moments, changed 26 cases' energies by 0.035 eV on average (1.3% of their mean size), and by at most 0.18. A finer k-mesh changed 24 cases' energies by 0.007 eV on average (0.2% of their mean size), and by at most 0.08.", "With two or more ligands on the atom, one search alone can miss a far lower form. ", "Molecules and crystals passed our check of the changes between like cases, against measured or tabulated enthalpies, which include the vibrations that these energies lack. r²SCAN+rVV10's mean errors, with their shares of the enthalpies' mean size, were 0.17 eV (5%) for 19 sublimations of halides, 0.10 eV (9%) for 13 gaseous dimers and adducts, 0.31 eV (33%) for 9 gas reactions that each exchange two to four F for Cl (half of it from InF₃ alone) and 0.33 eV (35%) for 4 reactions that form gaseous acetylacetonates. In the first two groups its values mostly lie above the enthalpies. On r²SCAN+rVV10's structures the four shares were 4, 8, 50 and 52% in HSE06-D3(BJ); 11, 10, 39 and 46% in rev-vdW-DF2; 43, 42, 41 and 53% in RPBE; 4, 5, 35 and 24% in ωB97M-V.", "Energies are electronic ones, extrapolated to no smearing, with no zero-point, thermal or entropy terms and no spin–orbit coupling. They hold for this slab and coverage, and the slab's size wasn't varied for this case.", "These are differences between minima. No barrier was calculated, nor any decomposition of the ligands, and each gas is the one written molecule, though some would condense or form larger ones."], "values": [{"quantity": "energy to take up the last ligand from its acid", "definition": "[the surface with 1 CH₃ on its Hf atom and 1 F fewer] + CH₄ → [the surface with 2 CH₃ on its Hf atom and 2 F fewer] + HF", "eV": {"r²SCAN+rVV10": 2.49, "HSE06-D3(BJ)": 2.33, "rev-vdW-DF2": 2.43, "RPBE": 2.48, "ωB97M-V": 2.39}, "agreement": "The 4 methods with dispersion agree on the sign, and span 0.16 eV, or 6% of r²SCAN+rVV10's value. RPBE, without dispersion, has the same sign as r²SCAN+rVV10."}, {"quantity": "energy for the atom to leave with its ligands", "definition": "[the surface with 2 CH₃ on its Hf atom and 2 F fewer] → [the surface without its Hf atom and 4 F] + HfF₂(CH₃)₂", "eV": {"r²SCAN+rVV10": 2.75, "HSE06-D3(BJ)": 2.64, "rev-vdW-DF2": 2.13, "RPBE": 0.84, "ωB97M-V": 2.79}, "agreement": "The 4 methods with dispersion agree on the sign, and span 0.66 eV, or 24% of r²SCAN+rVV10's value. RPBE, without dispersion, has the same sign as r²SCAN+rVV10."}, {"quantity": "energy for the atom to leave as its plain halide", "definition": "[the starting surface] → [the surface without its Hf atom and 4 F] + HfF₄", "eV": {"r²SCAN+rVV10": 2.96, "HSE06-D3(BJ)": 2.79, "rev-vdW-DF2": 2.35, "RPBE": 1.16, "ωB97M-V": 2.95}, "agreement": "The 4 methods with dispersion agree on the sign, and span 0.61 eV, or 21% of r²SCAN+rVV10's value. RPBE, without dispersion, has the same sign as r²SCAN+rVV10."}, {"quantity": "energy of the whole removal from this site", "definition": "[the starting surface] + 2 CH₄ → [the surface without its Hf atom and 4 F] + HfF₂(CH₃)₂ + 2 HF", "eV": {"r²SCAN+rVV10": 7.66, "HSE06-D3(BJ)": 7.24, "rev-vdW-DF2": 6.92, "RPBE": 5.71, "ωB97M-V": 7.51}, "agreement": "The 4 methods with dispersion agree on the sign, and span 0.74 eV, or 10% of r²SCAN+rVV10's value. RPBE, without dispersion, has the same sign as r²SCAN+rVV10."}, {"quantity": "energy of the whole removal from the bulk crystal", "definition": "[one Hf atom's share of the bulk crystal] + 2 CH₄ → HfF₂(CH₃)₂ + 2 HF", "eV": {"r²SCAN+rVV10": 7.43, "HSE06-D3(BJ)": 6.83, "rev-vdW-DF2": 6.55, "RPBE": 5.03, "ωB97M-V": 7.33}, "agreement": "The 4 methods with dispersion agree on the sign, and span 0.88 eV, or 12% of r²SCAN+rVV10's value. RPBE, without dispersion, has the same sign as r²SCAN+rVV10."}, {"quantity": "energy to take up the last ligand from another reagent", "definition": "[the surface with 1 CH₃ on its Hf atom and 1 F fewer] + Al(CH₃)₃ → [the surface with 2 CH₃ on its Hf atom and 2 F fewer] + AlF(CH₃)₂", "eV": {"r²SCAN+rVV10": 0.32, "HSE06-D3(BJ)": 0.29, "rev-vdW-DF2": 0.32, "RPBE": 0.42, "ωB97M-V": 0.28}, "agreement": "The 4 methods with dispersion agree on the sign, and span 0.04 eV, or 12% of r²SCAN+rVV10's value. RPBE, without dispersion, has the same sign as r²SCAN+rVV10."}, {"quantity": "energy of the whole removal from this site by that reagent", "definition": "[the starting surface] + 2 Al(CH₃)₃ → [the surface without its Hf atom and 4 F] + HfF₂(CH₃)₂ + 2 AlF(CH₃)₂", "eV": {"r²SCAN+rVV10": 3.32, "HSE06-D3(BJ)": 3.16, "rev-vdW-DF2": 2.71, "RPBE": 1.59, "ωB97M-V": 3.28}, "agreement": "The 4 methods with dispersion agree on the sign, and span 0.61 eV, or 18% of r²SCAN+rVV10's value. RPBE, without dispersion, has the same sign as r²SCAN+rVV10."}], "notes": ["In the search for the surface with 1 CH₃ on its Hf atom and 1 F fewer, the learned potential met a form 1.07 eV below its own lowest, in which a ligand broke up or bonded to another atom than a metal's, and which DFT didn't calculate. That potential is unreliable where electrons pass to such a metal: it put a hydride on ZrF₄ 2.2 eV lower with its H moved to an F, which in r²SCAN+rVV10 is 2.7 eV higher.", "In the search for the surface with 2 CH₃ on its Hf atom and 2 F fewer, the learned potential met a form 3.07 eV below its own lowest, in which a ligand broke up or bonded to another atom than a metal's, and which DFT didn't calculate. That potential is unreliable where electrons pass to such a metal: it put a hydride on ZrF₄ 2.2 eV lower with its H moved to an F, which in r²SCAN+rVV10 is 2.7 eV higher.", "With 2 CH₃, a form with a ligand on a neighbouring atom may lie lower."], "states": {"about": "All of these are r²SCAN+rVV10's, unless a key names another method. An atom's number is its place in the cell, and a bonded neighbour is any atom within about 1.3 times the sum of the covalent radii. A slab's gap and edges are those of the whole thin slab at its k-points, surface states and underside included, so they aren't the material's own. Where a molecule has no bound empty level, its LUMO is a state of its box. The dipole is the whole cell's, and is positive where its positive end is on top. Numbers differ from state to state. Positions are those of the reacting atom, its ligands and their bonded neighbours, or of the atoms around a vacancy, with the vacuum along +z.", "each": [{"state": "the starting surface", "formula": "Hf₃₉F₁₅₆", "bonded_neighbours_Å": {"Hf13": "F174 1.88, F175 1.88, F153 2.07, F76 2.08, F77 2.09, F82 2.13"}, "bonds_that_tie_it_to_the_surface_Å": {"Hf13": [2.07, 2.08, 2.09, 2.13]}, "bader_charges_e": {"Hf13": 2.89}, "gap_eV": {"r²SCAN+rVV10": 6.02, "HSE06-D3(BJ)": 7.61}, "band_edges_from_the_vacuum_eV": {"r²SCAN+rVV10": {"highest_filled": -10.51, "lowest_empty": -4.49}, "HSE06-D3(BJ)": {"highest_filled": -11.7, "lowest_empty": -4.09}}, "dipole_e_Å": -0.11, "positions_Å": "Hf13 6.33 10.29 19.48; F76 5.63 12.05 18.63; F77 7.32 10.35 17.64; F82 4.81 9.64 18.13; F153 6.89 8.31 19.21; F174 7.81 11.00 20.38; F175 5.08 10.06 20.86"}, {"state": "the surface with 1 CH₃ on its Hf atom and 1 F fewer", "formula": "Hf₃₉CH₃F₁₅₅", "other_starts_relaxed_by_dft_lie_higher_by_eV": [0.62], "bonded_neighbours_Å": {"Hf13": "F173 1.87, F152 2.06, F76 2.08, F77 2.14, F174 2.14, C195 2.18"}, "bonds_that_tie_it_to_the_surface_Å": {"Hf13": [2.06, 2.08, 2.14, 2.14]}, "ligands'_bonds_to_metal_atoms_Å": ["CH₃: C195–Hf13 2.18"], "rise_from_its_starting_place_Å": 0.03, "bader_charges_e": {"Hf13": 2.76, "C195": -0.57, "sum over the ligands": -0.52}, "gap_eV": {"r²SCAN+rVV10": 3.34, "HSE06-D3(BJ)": 4.43}, "dipole_e_Å": 0.08}, {"state": "the surface with 2 CH₃ on its Hf atom and 2 F fewer", "formula": "Hf₃₉C₂H₆F₁₅₄", "other_starts_relaxed_by_dft_lie_higher_by_eV": [0.21, 0.21, 0.21], "bonded_neighbours_Å": {"Hf13": "F152 2.06, F76 2.08, F77 2.13, F173 2.22, C198 2.17, C194 2.17"}, "bonds_that_tie_it_to_the_surface_Å": {"Hf13": [2.06, 2.08, 2.13, 2.22]}, "ligands'_bonds_to_metal_atoms_Å": ["CH₃: C194–Hf13 2.17", "CH₃: C198–Hf13 2.17"], "rise_from_its_starting_place_Å": 0.04, "bader_charges_e": {"Hf13": 2.65, "C194": -0.57, "C198": -0.59, "sum over the ligands": -1.06}, "gap_eV": {"r²SCAN+rVV10": 3.14, "HSE06-D3(BJ)": 4.22}, "band_edges_from_the_vacuum_eV": {"r²SCAN+rVV10": {"highest_filled": -7.31, "lowest_empty": -4.16}, "HSE06-D3(BJ)": {"highest_filled": -7.98, "lowest_empty": -3.76}}, "dipole_e_Å": 0.21, "positions_Å": "Hf13 6.36 10.30 19.51; F76 5.67 12.05 18.62; F77 7.27 10.25 17.59; F152 6.89 8.32 19.25; F173 4.80 9.71 18.04; C194 4.83 10.03 21.04; H195 3.99 9.38 20.79; H196 5.29 9.64 21.95; H197 4.41 11.01 21.30; C198 8.00 11.18 20.61; H199 8.89 11.34 19.99; H200 7.73 12.14 21.06; H201 8.32 10.52 21.44"}, {"state": "CH₄", "formula": "CH₄", "bonded_neighbours_Å": {"H1": "C2 1.09"}, "bader_charges_e": {"H1": -0.01, "C2": 0.02}}, {"state": "HF", "formula": "HF", "bonded_neighbours_Å": {"H1": "F2 0.92"}, "bader_charges_e": {"H1": 0.72, "F2": -0.72}}, {"state": "the surface without its Hf atom and 4 F", "formula": "Hf₃₈F₁₅₂", "other_starts_relaxed_by_dft_lie_higher_by_eV": [0.0, 0.03, 0.03, 0.12], "bonded_neighbours_Å": {"F170": "Hf32 2.03, Hf9 2.42", "F75": "Hf35 2.17, Hf11 2.18", "Hf9": "8 F at 1.87 to 2.57", "Hf35": "F174 1.87, F149 2.04, F161 2.04, F155 2.13, F139 2.15, F75 2.17, F152 2.21", "Hf32": "F170 2.03, F152 2.04, F79 2.04, F80 2.07, F73 2.10, F154 2.11, F142 2.14", "F149": "Hf35 2.04, Hf20 2.21", "Hf20": "8 F at 1.90 to 2.27"}, "gap_eV": {"r²SCAN+rVV10": 6.05, "HSE06-D3(BJ)": 7.62}, "dipole_e_Å": 0.03, "positions_Å": "Hf9 4.80 12.93 17.19; Hf20 10.87 8.55 17.15; Hf32 4.08 8.89 16.50; Hf35 7.25 6.85 17.81; F75 7.18 8.93 17.17; F149 9.14 7.55 18.10; F170 4.79 10.53 17.47"}, {"state": "HfF₂(CH₃)₂", "formula": "HfC₂H₆F₂", "bonded_neighbours_Å": {"Hf1": "F2 1.89, F3 1.89, C4 2.18, C8 2.18"}, "bader_charges_e": {"Hf1": 2.5, "F2": -0.71, "F3": -0.71, "C4": -0.55, "C8": -0.55}, "homo_lumo_gap_eV": {"r²SCAN+rVV10": 5.44, "HSE06-D3(BJ)": 6.42}, "positions_Å": "Hf1 7.16 7.90 8.05; F2 6.12 6.64 7.11; F3 6.57 9.69 7.92; C4 7.23 7.33 10.16; H5 6.26 7.44 10.66; H6 7.54 6.29 10.28; H7 7.94 7.96 10.71; C8 9.23 7.78 7.36; H9 9.34 7.98 6.28; H10 9.87 8.50 7.88; H11 9.65 6.79 7.55"}, {"state": "HfF₄", "formula": "HfF₄", "bonded_neighbours_Å": {"Hf1": "F5 1.89, F2 1.89, F4 1.89, F3 1.89"}, "bader_charges_e": {"Hf1": 2.78, "F5": -0.69}}, {"state": "Al(CH₃)₃", "formula": "AlC₃H₉", "bonded_neighbours_Å": {"Al1": "C2 1.95, C10 1.95, C6 1.95"}, "bader_charges_e": {"Al1": 2.35, "C10": -0.75}}, {"state": "AlF(CH₃)₂", "formula": "AlC₂H₆F", "bonded_neighbours_Å": {"Al1": "F2 1.66, C3 1.94, C7 1.94"}, "bader_charges_e": {"Al1": 2.41, "F2": -0.89, "C7": -0.77}}]}, "run_times": ["r²SCAN+rVV10 relaxation in our DFT code, with the learned potential PET-MAD choosing the steps, 17 runs (190 to 201 atoms): 114 to 1,067 s each on 16 vCPUs (AMD EPYC, Intel Xeon).", "r²SCAN+rVV10 single point in our DFT code, with a search for lower electronic states, 17 runs (190 to 201 atoms): 252 to 691 s each on 16 vCPUs (AMD EPYC, Intel Xeon).", "search for low forms with the learned potential PET-MAD and D3(BJ), 8 runs (190 to 201 atoms): 4,139 to 8,924 s each on 16 vCPUs (AMD EPYC).", "rev-vdW-DF2 single point in our DFT code, with a search for lower electronic states, 5 runs (190 to 201 atoms): 109 to 279 s each on 16 vCPUs (AMD EPYC, Intel Xeon).", "RPBE single point in our DFT code, with a search for lower electronic states, 5 runs (190 to 201 atoms): 140 to 234 s each on 16 vCPUs (Intel Xeon).", "HSE06-D3(BJ) single point in our DFT code, with a search for lower electronic states (195 atoms): 31 s on one H200.", "ωB97M-V single point in our DFT code, with a search for lower electronic states (195 atoms): 111 s on one H200.", "HSE06-D3(BJ) single point in our DFT code, with a search for lower electronic states, 4 runs (190 to 201 atoms): 33 to 43 s each on one H100.", "ωB97M-V single point in our DFT code, with a search for lower electronic states, 4 runs (190 to 201 atoms): 108 to 152 s each on one H100.", "search for a molecule's low forms with the learned potential OrbMol-v2, 6 runs (2 to 13 atoms): 12 to 18 s each on 8 vCPUs (AMD EPYC, Intel Xeon).", "r²SCAN+rVV10 relaxation of a molecule in our DFT code, with the learned potential OrbMol-v2 choosing the steps, 6 runs (2 to 13 atoms): 12 to 43 s each on 16 vCPUs (AMD EPYC).", "r²SCAN+rVV10 single point of a molecule in our DFT code, with a search for lower electronic states, 6 runs (2 to 13 atoms): 32 to 62 s each on 8 vCPUs (AMD EPYC).", "rev-vdW-DF2 single point of a molecule in our DFT code, with a search for lower electronic states, 6 runs (2 to 13 atoms): 18 to 36 s each on 8 vCPUs (AMD EPYC).", "RPBE single point of a molecule in our DFT code, with a search for lower electronic states, 6 runs (2 to 13 atoms): 9 to 50 s each on 8 vCPUs (AMD EPYC).", "HSE06-D3(BJ) single point of a molecule in our DFT code, with a search for lower electronic states, 4 runs (2 to 13 atoms): 19 to 41 s each on 8 vCPUs (AMD EPYC).", "ωB97M-V single point of a molecule in our DFT code, with a search for lower electronic states, 2 runs (2 to 5 atoms): 66 to 72 s each on 8 vCPUs (AMD EPYC).", "HSE06-D3(BJ) single point of a molecule in our DFT code, with a search for lower electronic states, 2 runs (5 to 11 atoms): 11 to 14 s each on one H200.", "ωB97M-V single point of a molecule in our DFT code, with a search for lower electronic states, 3 runs (10 to 13 atoms): 19 to 22 s each on one H200.", "ωB97M-V single point of a molecule in our DFT code, with a search for lower electronic states (5 atoms): 17 s on one H100.", "a run of our DFT code that needed more memory, 2 runs (10 to 13 atoms): 31 to 49 s each on 8 vCPUs (AMD EPYC).", "r²SCAN+rVV10 single point of the bulk crystal in our DFT code, with a search for lower electronic states (30 atoms): 32 s on 16 vCPUs (AMD EPYC).", "rev-vdW-DF2 single point of the bulk crystal in our DFT code, with a search for lower electronic states (30 atoms): 13 s on 16 vCPUs (AMD EPYC).", "RPBE single point of the bulk crystal in our DFT code, with a search for lower electronic states (30 atoms): 12 s on 16 vCPUs (AMD EPYC).", "HSE06-D3(BJ) single point of the bulk crystal in our DFT code, with a search for lower electronic states (30 atoms): 26 s on one H200.", "ωB97M-V single point of the bulk crystal in our DFT code, with a search for lower electronic states (30 atoms): 43 s on one H200."]}